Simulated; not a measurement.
{"material": "I4/mmm La₂BiO₂(103) on Fd-3m TiW(110) [bcc (110)]", "family": "joints between two conductors", "design": {"substrate": "TiW", "film": "La2BiO2", "fit": 1}, "method": "One abrupt interface between two stoichiometric slabs in vacuum, at 0 K, with the film strained to the substrate. Indices are on the axes of each space group's standard setting. Each crystal was relaxed beforehand in r²SCAN+rVV10 in VASP. The learned potential PET-MAD ranked its faces and endings, and with D3 chose the arrangement, and but for magnetic metals and some other magnets set the film's thinning and inner displacements and each slab's far face, which DFT holds as they are. r²SCAN+rVV10 in our DFT code (PAW, 480 eV, dipole correction) relaxed up to 6 Å on each side of the interface, and the same atoms of each slab alone, for up to three pairs of endings. The values are those of the pair with the highest work of separation less the cost of its two cuts, which is the potential's less what the bare slabs gain in DFT.", "check_against_measurements": {"summary": "The works were compared with published values for 30 pairs. The 6 pairs of solid elements, whose values rest on estimated surface energies, were 0.27 J/m² off (root mean square), but the 24 of a metal on a carbide, nitride or boride, mostly measured as liquid drops and then raised by 28% (the median by which the solid metals' calculated surface energies exceed their liquids' measured surface tensions), were 1.3 J/m² too high on average, and their differences hardly beat predicting none (1.15 against 1.26 J/m²). The work functions of 41 faces, nearly all of elements, were 0.31 eV off, and 0.11 eV too low on average. Works between other compounds, and the distance, are unchecked. About a fifth of the library was added after this comparison: most of its magnets, ordered alloys and semimetals, every crystal of over 24 atoms, and those with Pr, Nd or a noble gas.", "properties": {"work of separation": {"bar": "missed, with an error in a change of 1.18 J/m², against a bar of 0.45 and 1.44 for predicting no change", "least_change_taken_as_resolved": "1.45 J/m²"}, "contact potential": {"bar": "missed, with an error in a change of 0.41 eV, against a bar of 0.30 and 0.82 for predicting no change", "least_change_taken_as_resolved": "0.45 eV"}}}, "warnings": ["TiW is a small ordered cell, which stands for a crystal whose mixed atoms are usually disordered.", "Nothing tests how far the two crystals would react in time, or whether this interface could be grown. Other faces, endings or oxygen contents can give very different values."], "substrate": {"formula": "TiW", "space_group": "Fd-3m", "lattice_lengths_A": [6.341, 6.341, 6.341], "face": "(110)", "cells_in_the_ending": 1, "outer_planes_before_relaxing": "Ti₂W₂, Ti₂W₂ at 2.2 Å", "on_the_relaxed_bare_face": "each element's outermost atom lies at a depth of 0.0 Å for Ti and 0.2 Å for W", "bare_work_function_eV": 4.6}, "film": {"formula": "La2BiO2", "space_group": "I4/mmm", "lattice_lengths_A": [4.058, 4.058, 14.129], "face": "(103)", "cells_in_the_ending": 1, "outer_planes_before_relaxing": "O, La₂Bi at 0.8 Å, O at 1.5 Å", "on_the_relaxed_bare_face": "each element's outermost atom lies at a depth of 0.0 Å for O, 0.6 Å for Bi and 0.6 Å for La", "note": "The lattice lengths are the unstrained crystal's, and the bare levels the strained film's.", "bare_work_function_eV": 3.49}, "fit": "3 cells of La₂BiO₂(103) on 4 of TiW(110), with [33-1] along [1-1-1], in 113.7 Å² and 156 atoms; the film is strained by +4.2% and −3.8% in the plane and −0.2% along its normal", "values": {"work_of_separation_J_per_m2": 2.27, "shortest_distance_across_A": 2.01, "contact_potential_eV": -1.11}, "standard_errors": {}, "definitions": {"work_of_separation_J_per_m2": "The energy to part the interface into two relaxed slabs, with the film still strained.", "shortest_distance_across_A": "The shortest distance between an atom of the substrate and one of the film.", "contact_potential_eV": "The film's work function less the substrate's, on the bare faces that join."}, "search": ["the learned potential PET-MAD, with D3's dispersion, relaxed 32 placings, and has a work of separation of 2.29 J/m² for this one", "TiW ends, before relaxing and in one cell of its face, in Ti₂W₂, Ti₂W₂ at 2.2 Å", "La₂BiO₂ ends, before relaxing and in one cell of its face, in O, La₂Bi at 0.8 Å, O at 1.5 Å", "TiW's indices are on its ordered cell's axes, and its (110) is the (110) face of its parent bcc"], "other_endings": [], "bonding": "shortest distance across 2.01 Å (O–Ti, the film's atom first); contacts within 1.17 times their covalent radii and 0.7 Å of both atoms' shortest: O–Ti 4.4 per nm² at 2.01–2.23 Å, O–W 2.6 per nm² at 2.22–2.31 Å, Bi–Ti 4.4 per nm² at 2.77–3.43 Å, Bi–W 3.5 per nm² at 2.80–3.25 Å, La–W 3.5 per nm² at 3.10–3.69 Å, La–Ti 1.8 per nm² at 3.34–3.36 Å", "structure": {"cell_A": [[8.968, 6.341, 0.0], [-8.968, 6.341, 0.0], [0.0, 0.0, 38.4]], "symbols": "Ti Ti W W Ti Ti W W Ti Ti W W Ti Ti W W Ti Ti W W Ti Ti W W Ti Ti W W Ti Ti W W Ti Ti W W Ti Ti W W Ti Ti W W Ti Ti W W Ti Ti W W Ti Ti W W Ti Ti W W Ti Ti W W Ti Ti W W Ti Ti W W Ti Ti W W Ti Ti W W Ti Ti W W Ti Ti W W Ti Ti W W Ti Ti W W O La Bi La O O La Bi La O O La Bi La O O La Bi La O O La Bi La O O La Bi La O O La Bi La O O La Bi La O O La Bi La O O La Bi La O O La Bi La O O La Bi La O", "substrate_atoms": 96, "positions_from_the_learned_potential_A": [[4.48, 4.78, 7.26], [-2.24, 9.49, 7.26], [-2.24, 6.34, 7.44], [-4.48, 7.92, 7.44], [-2.24, 7.93, 9.54], [-4.48, 6.34, 9.54], [4.48, 3.18, 9.5], [-2.24, 11.09, 9.5], [4.48, 4.76, 11.76], [-2.24, 9.51, 11.76], [-2.24, 6.34, 11.76], [-4.48, 7.93, 11.76], [-2.22, 7.94, 14.01], [-4.48, 6.32, 14.0], [-4.48, 9.51, 13.95], [-2.23, 11.11, 14.0], [4.5, 4.77, 16.15], [-2.18, 9.5, 16.26], [-2.24, 6.37, 16.24], [-4.48, 7.9, 16.15], [-2.15, 7.89, 18.59], [-4.6, 6.49, 18.4], [4.45, 3.16, 18.13], [-2.22, 10.93, 18.37], [0.0, 4.78, 7.26], [2.24, 3.15, 7.26], [-6.72, 6.34, 7.44], [-0.0, 1.57, 7.44], [2.24, 1.59, 9.54], [-0.0, 12.68, 9.54], [-0.0, 3.18, 9.5], [2.24, 4.75, 9.5], [0.0, 4.76, 11.76], [2.24, 3.17, 11.76], [-6.73, 6.34, 11.76], [0.0, 1.59, 11.76], [-6.74, 7.9, 13.97], [-0.0, 12.66, 14.04], [-0.01, 3.17, 13.96], [2.25, 4.79, 13.96], [-0.01, 4.81, 16.15], [2.23, 3.16, 16.1], [-6.75, 6.36, 16.26], [-0.03, 1.57, 16.2], [2.19, 1.76, 18.42], [-0.06, 0.18, 18.6], [-0.02, 3.3, 18.13], [2.27, 4.64, 18.37], [0.0, 11.12, 7.26], [2.24, 9.49, 7.26], [2.24, 6.34, 7.44], [-0.0, 7.92, 7.44], [2.24, 7.93, 9.54], [-0.0, 6.34, 9.54], [-0.0, 9.52, 9.5], [2.24, 11.09, 9.5], [-0.0, 11.1, 11.76], [2.24, 9.51, 11.76], [2.24, 6.34, 11.76], [0.0, 7.93, 11.76], [2.24, 7.94, 14.04], [0.0, 6.38, 14.02], [0.02, 9.51, 14.04], [2.24, 11.09, 14.02], [0.02, 11.1, 16.33], [2.25, 9.52, 16.33], [2.26, 6.37, 16.27], [0.04, 7.93, 16.35], [2.31, 7.9, 18.63], [0.1, 6.22, 18.56], [0.13, 9.52, 18.52], [-6.74, 4.86, 18.53], [-4.48, 4.78, 7.26], [-2.24, 3.15, 7.26], [6.73, 6.34, 7.44], [4.48, 7.92, 7.44], [-2.24, 1.59, 9.54], [4.48, 6.34, 9.54], [-4.49, 3.18, 9.5], [-2.24, 4.75, 9.5], [-4.48, 4.76, 11.76], [-2.24, 3.17, 11.76], [6.73, 6.34, 11.76], [4.48, 7.93, 11.76], [6.72, 7.91, 14.01], [4.49, 6.37, 14.01], [4.48, 9.51, 14.02], [-2.24, 4.77, 13.98], [-4.5, 4.77, 16.28], [-2.27, 3.17, 16.19], [6.73, 6.35, 16.28], [4.49, 7.94, 16.3], [-2.2, 1.69, 18.53], [4.51, 6.19, 18.41], [-4.46, 3.26, 18.44], [-2.29, 4.81, 18.38], [-1.56, 5.37, 31.14], [0.57, 5.38, 30.26], [-5.28, 5.38, 30.01], [-2.46, 7.49, 30.53], [-0.3, 7.49, 29.65], [0.7, 5.38, 28.0], [-6.02, 7.49, 27.21], [-3.18, 5.37, 27.5], [-0.16, 7.49, 27.23], [-6.94, 5.38, 26.49], [-5.64, 7.49, 24.9], [-3.39, 7.53, 24.26], [-0.45, 5.37, 24.06], [-6.48, 5.35, 24.18], [-4.19, 5.36, 23.53], [-2.88, 7.6, 21.95], [-0.56, 7.71, 21.56], [2.3, 5.78, 20.92], [-3.46, 5.34, 21.33], [-1.52, 6.3, 19.77], [-1.56, 9.6, 31.14], [0.57, 9.6, 30.26], [3.68, 3.26, 30.01], [6.51, 5.38, 30.53], [-0.3, 11.72, 29.65], [0.7, 9.6, 28.0], [2.95, 5.38, 27.21], [-3.18, 9.6, 27.5], [-0.16, 11.72, 27.23], [2.03, 3.26, 26.49], [3.33, 5.37, 24.91], [5.59, 5.31, 24.28], [-0.46, 9.62, 24.28], [2.41, 3.27, 24.21], [-4.34, 9.6, 23.47], [6.04, 5.28, 21.95], [-0.7, 11.53, 21.4], [2.47, 9.59, 20.93], [-3.95, 9.6, 21.15], [-1.55, 9.51, 19.95], [-1.56, 1.14, 31.14], [0.57, 1.15, 30.26], [3.68, 7.49, 30.01], [-2.46, 3.27, 30.53], [-0.3, 3.26, 29.65], [0.7, 1.15, 28.0], [2.95, 9.6, 27.21], [5.78, 7.48, 27.5], [-0.16, 3.26, 27.23], [2.03, 7.49, 26.49], [3.39, 9.6, 24.92], [-3.29, 3.26, 24.32], [-0.43, 1.14, 24.11], [2.49, 7.51, 24.21], [4.77, 7.49, 23.58], [-2.65, 3.22, 21.99], [-0.38, 2.98, 21.21], [-6.61, 6.87, 20.89], [5.36, 7.5, 21.37], [7.59, 7.3, 20.19]], "relaxed_positions_A": [[4.48, 4.78, 7.26], [-2.24, 9.49, 7.26], [-2.24, 6.34, 7.44], [-4.48, 7.92, 7.44], [-2.24, 7.93, 9.54], [-4.48, 6.34, 9.54], [4.48, 3.18, 9.5], [-2.24, 11.09, 9.5], [4.48, 4.76, 11.76], [-2.24, 9.51, 11.76], [-2.24, 6.34, 11.76], [-4.48, 7.93, 11.76], [-2.22, 7.93, 14.01], [-4.49, 6.31, 14.0], [-4.47, 9.51, 13.95], [-2.22, 11.1, 14.0], [4.51, 4.77, 16.16], [-2.18, 9.49, 16.27], [-2.23, 6.36, 16.24], [-4.47, 7.89, 16.14], [-2.15, 7.87, 18.61], [-4.59, 6.47, 18.4], [4.47, 3.15, 18.12], [-2.21, 10.93, 18.36], [0.0, 4.78, 7.26], [2.24, 3.15, 7.26], [-6.72, 6.34, 7.44], [-0.0, 1.57, 7.44], [2.24, 1.59, 9.54], [-0.0, 12.68, 9.54], [-0.0, 3.18, 9.5], [2.24, 4.75, 9.5], [0.0, 4.76, 11.76], [2.24, 3.17, 11.76], [-6.73, 6.34, 11.76], [0.0, 1.59, 11.76], [-6.75, 7.89, 13.97], [-0.0, 12.64, 14.05], [-0.01, 3.18, 13.96], [2.25, 4.79, 13.97], [0.02, 4.79, 16.15], [2.25, 3.14, 16.11], [-6.74, 6.35, 16.27], [-0.01, 1.57, 16.18], [2.2, 1.78, 18.44], [-0.05, 0.15, 18.63], [-0.0, 3.29, 18.12], [2.28, 4.62, 18.38], [0.0, 11.12, 7.26], [2.24, 9.49, 7.26], [2.24, 6.34, 7.44], [-0.0, 7.92, 7.44], [2.24, 7.93, 9.54], [-0.0, 6.34, 9.54], [-0.0, 9.52, 9.5], [2.24, 11.09, 9.5], [0.0, 11.1, 11.76], [2.24, 9.51, 11.76], [2.24, 6.34, 11.76], [0.0, 7.93, 11.76], [2.24, 7.93, 14.05], [0.02, 6.39, 14.02], [0.02, 9.51, 14.05], [2.24, 11.08, 14.03], [0.04, 11.11, 16.37], [2.25, 9.5, 16.33], [2.26, 6.35, 16.31], [0.05, 7.92, 16.35], [2.3, 7.89, 18.64], [0.1, 6.16, 18.59], [0.14, 9.54, 18.54], [-6.76, 4.85, 18.52], [-4.48, 4.78, 7.26], [-2.24, 3.15, 7.26], [6.73, 6.34, 7.44], [4.48, 7.92, 7.44], [-2.24, 1.59, 9.54], [4.48, 6.34, 9.54], [-4.49, 3.18, 9.5], [-2.24, 4.75, 9.5], [-4.48, 4.76, 11.76], [-2.24, 3.17, 11.76], [6.73, 6.34, 11.76], [4.48, 7.93, 11.76], [6.72, 7.92, 14.02], [4.49, 6.37, 14.01], [4.47, 9.51, 14.04], [-2.24, 4.76, 13.99], [-4.5, 4.76, 16.29], [-2.28, 3.18, 16.23], [6.72, 6.33, 16.28], [4.49, 7.92, 16.3], [-2.22, 1.69, 18.54], [4.52, 6.15, 18.4], [-4.45, 3.26, 18.46], [-2.32, 4.81, 18.37], [-1.54, 5.36, 31.16], [0.58, 5.37, 30.28], [-5.27, 5.37, 30.03], [-2.45, 7.48, 30.55], [-0.29, 7.48, 29.67], [0.72, 5.37, 28.02], [-6.01, 7.48, 27.23], [-3.17, 5.36, 27.52], [-0.14, 7.48, 27.25], [-6.92, 5.37, 26.51], [-5.64, 7.48, 24.9], [-3.37, 7.52, 24.31], [-0.47, 5.39, 24.2], [-6.48, 5.35, 24.19], [-4.18, 5.35, 23.55], [-2.88, 7.58, 22.0], [-0.55, 7.71, 21.54], [2.24, 5.76, 20.94], [-3.48, 5.34, 21.35], [-1.49, 6.29, 19.8], [-1.54, 9.59, 31.16], [0.58, 9.59, 30.28], [3.7, 3.25, 30.03], [6.52, 5.37, 30.55], [-0.29, 11.71, 29.67], [0.72, 9.59, 28.02], [2.96, 5.37, 27.23], [-3.17, 9.59, 27.52], [-0.14, 11.71, 27.25], [2.05, 3.25, 26.51], [3.32, 5.37, 24.91], [5.59, 5.32, 24.33], [-0.5, 9.63, 24.36], [2.41, 3.25, 24.23], [-4.34, 9.59, 23.48], [6.05, 5.29, 22.0], [-0.7, 11.52, 21.4], [2.44, 9.57, 20.95], [-3.95, 9.58, 21.18], [-1.52, 9.46, 20.01], [-1.54, 1.14, 31.16], [0.58, 1.14, 30.28], [3.7, 7.48, 30.03], [-2.45, 3.26, 30.55], [-0.29, 3.25, 29.67], [0.72, 1.14, 28.02], [2.96, 9.59, 27.23], [5.8, 7.47, 27.52], [-0.14, 3.25, 27.25], [2.05, 7.48, 26.51], [3.38, 9.59, 24.92], [-3.28, 3.25, 24.36], [-0.46, 1.09, 24.24], [2.48, 7.49, 24.22], [4.76, 7.48, 23.57], [-2.62, 3.22, 22.04], [-0.37, 2.97, 21.23], [-6.65, 6.89, 20.92], [5.34, 7.5, 21.36], [7.63, 7.34, 20.23]], "largest_force_eV_per_A": 0.042}, "run_times": ["structure search with the learned potential PET-MAD and D3 (156 atoms): 270 s on 16 vCPUs (AMD EPYC).", "r²SCAN+rVV10 relaxation of a slab in our DFT code, 3 runs (60 to 156 atoms): 89 to 433 s each on 16 vCPUs (AMD EPYC, Intel Xeon).", "r²SCAN+rVV10 single point of a slab in our DFT code (156 atoms): 249 s on 60 vCPUs (AMD EPYC).", "r²SCAN+rVV10 single point of a slab in our DFT code, 2 runs (60 to 96 atoms): 104 to 253 s each on 16 vCPUs (Intel Xeon)."]}